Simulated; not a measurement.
{"formula": "Pr2OSe2", "space_group": "P2_1/c", "property": "Bader charges", "method": {"name": "r²SCAN, with Bader's analysis of the density", "program": "our DFT code", "known_error": "In our tests on ten compounds of lanthanides with 4f in the core, our DFT code's charge on the lanthanide was 0.03 to 0.08 e higher than VASP's, and no other element's differed by more."}, "notes": ["Sites are numbered by element in the order of the structure's list, and are given only where an element's atoms differ by 0.05 e or more.", "A Bader charge is not an oxidation state: in a salt it's usually smaller, and in an alloy it also counts how the atoms share the space.", "Our own script averages the atoms' charges, and gives any maximum of the density on a bond between two like atoms of a non-metal or metalloid to those atoms.", "The remaining notes are on the crystal's structure and ground state.", "Pr is calculated as trivalent, with its 4f electrons held in the core, so their moment and levels are left out. Its PAW file is pslibrary's, regenerated with an added f projector that was set by agreement with VASP.", "Pr's filled 4f level can really lie above the anions' bands, and narrow the gap greatly.", "The gap in r²SCAN is usually too narrow, unless a real 4f level lies inside it."], "caution": "The crystal's structure or ground state is in some doubt; see the notes after the results.", "structure": {"cell": {"a": 8.928, "b": 7.396, "c": 7.4, "beta": 99.73}, "sites": [["Pr", "4e", 0.0752, 0.1467, 0.3259], ["Pr", "4e", 0.3574, 0.5526, 0.2465], ["O", "4e", 0.1142, 0.0852, 0.6495], ["Se", "4e", 0.1793, 0.6305, 0.5685], ["Se", "4e", 0.4222, 0.2223, 0.471]], "relaxed_in": "r²SCAN", "starting_structure": "a measured one from the Crystallography Open Database"}, "values": {"mean_charges_e": {"Pr": 2.0, "O": -1.41, "Se": -1.3}, "charges_of_unlike_sites_e": {"Pr1": 2.06, "Pr2": 1.95}, "mean_basin_volumes_Å3": {"Pr": 19.6, "O": 14.5, "Se": 33.4}}, "ground_state": {"method": "r²SCAN", "program": "our DFT code", "energy_above_hull_meV_per_atom": 5, "magnetic_order_without_4f_moments": "none"}, "notes_on_the_results": {"notes": ["The remaining notes are on the crystal's structure and ground state.", "Learned potentials relaxed some other structures of this formula and put them higher, and DFT didn't calculate them, so one may still be lower."]}, "run_times": {"this_property": ["Our DFT code, r²SCAN single point with Bader charges (20 atoms, 80 k-points): 15 s on 16 vCPUs (AMD EPYC)."]}}